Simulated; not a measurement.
{"formula": "TiCoRuZn", "space_group": "F-43m", "property": "Mössbauer parameters", "of": {"nucleus": "99Ru"}, "method": {"name": "r²SCAN", "program": "dft", "known_error": "In our tests its isomer shifts missed 11 measured ones by 0.06 mm/s on average, of a range of 1.9."}, "notes": ["The parameters are for atoms at rest. Velocities are for the γ ray of 89.4 keV. The coupling is eQVzz, for the excited level's tabulated quadrupole moment Q of +231 mb (Stone, IAEA, INDC(NDS)-0833, 2021).", "The hyperfine field rests on the calculated magnetic order, leaves out its orbital and dipolar parts, which can be as large, and isn't given as a value. In our tests on two oxides, with parallel spins, it was 0.9 and 2.9 times the measured one.", "The isomer shift is against Ru metal, from the density at the nucleus by a straight line that is fitted to the measured shifts of 11 sites. Four of those are complex ions, which we calculated in salts of our own choice. We haven't compared this nucleus's calculated couplings with measured ones.", "The gradients are those of the magnetic state, whose order, uneven filling of the orbitals or slight distortion can give a site a gradient or an asymmetry that the structure's symmetry forbids.", "The remaining notes are on the crystal's structure and ground state.", "r²SCAN puts the magnetic metals Cr, Fe and Co too low in energy beside many of their compounds, so one that has been made can seem unstable, most of all where that element is among its competing phases.", "r²SCAN can give a metal moments that are too large, or that the real one lacks, and can choose the wrong order."], "caution": "The crystal's structure or ground state is in some doubt; see the notes after the results.", "structure": {"cell": {"a": 5.946}, "sites": [["Ti", "4a", 0, 0, 0], ["Co", "4c", 0.25, 0.25, 0.25], ["Ru", "4d", 0.75, 0.75, 0.75], ["Zn", "4b", 0.5, 0.5, 0.5]], "relaxed_in": "r²SCAN", "starting_structure": "a calculated one from the Open Quantum Materials Database"}, "values": {"sites": {"Ru": {"isomer_shift_mm_per_s": -0.18, "quadrupole_coupling_mm_per_s": -0.05, "Vzz_1e21_V_per_m2": -0.67, "asymmetry": 0, "Vzz_axis": "along ⟨111⟩ (along its bonds to Ti and Zn)", "contact_hyperfine_field_T": null}}}, "ground_state": {"method": "r²SCAN", "program": "dft", "energy_above_hull_meV_per_atom": 138, "magnetic_order": "antiferromagnetic"}, "notes_on_the_results": {"notes": ["At Ru the calculation gives a contact hyperfine field of size 0.7 T.", "By Löwdin's projections, Ru's d orbitals hold 7.71 electrons, and dxy + dx²−y² − (dxz + dyz)/2 − dz² is 0.00, with z along the axis of Vzz. These counts move charge from anions to cations, so they compare only between sites with like neighbours, and to about 0.03 electron. A positive imbalance makes Vzz more positive, but uneven p orbitals, which aren't counted, often outweigh it.", "The structure's symmetry would allow no gradient at Ru, but the magnetic order, or a distortion too slight to be shown, breaks that symmetry.", "The remaining notes are on the crystal's structure and ground state.", "In its magnetic order, a distortion strains the crystal by up to 0.3%, which is averaged out in the structure that is given."]}, "run_times": {"this_property": ["r²SCAN single point with electric field gradients, 2 runs (8 atoms, spin-polarised): 89 s (2,048 k-points) and 2.8 min (4,000 k-points) on 16 vCPUs (Intel Xeon).", "r²SCAN single point (8 atoms, 2,048 k-points, spin-polarised): 85 s on 16 vCPUs (Intel Xeon).", "Together these used 91 vCPU-minutes."]}}